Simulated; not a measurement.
{"material": "amorphous C₅₉H₂₀Si₁₁O₁₀ at 2.711 g/cm³", "nominal_atomic_percent": {"C": 59.0, "H": 20.0, "O": 10.0, "Si": 11.0}, "how_its_cells_were_made": "Learned potentials (NEPs) cooled 6 melts of about 118 atoms (starting temperature 4000 K) at 35 to 140 K/ps, at the stated density. Of several coolings of each, the amorphous one of lowest energy was annealed by the learned potential PET-MAD. The amorphous ones were 5 from NEP89. VASP, in r²SCAN+rVV10 without spin, then relaxed each glass's atoms at 0 K. Springs hindered gas molecules from forming while it was hot, and O from bonding to C or H. The density is an input. So fast a quench leaves far more dangling bonds than a real film has, and the composition may really crystallise or unmix.", "remarks": ["Some of these results are doubtful; see the notes after them."], "cell": "Number 5 of 5. One cell's values scatter about the glass's.", "atoms_in_the_cell": {"C": 70, "H": 24, "O": 12, "Si": 13}, "structure": {"method": "A learned potential's quench, last relaxed in r²SCAN+rVV10 by our DFT code.", "cubic_cell_side_angstrom": 9.55, "positions_angstrom": {"C": [[3.68, 2.36, 6.49], [4.86, 4.83, 1.98], [6.96, 1.84, 1.38], [3.6, 8.16, 4.46], [3.63, 2.04, 4.05], [8.96, 3.31, 4.03], [4.01, 0.92, 8.63], [3.77, 1.04, 7.16], [9.51, 1.77, 1.66], [5.52, 4.62, 3.3], [1.76, 0.47, 0.69], [4.39, 8.5, 0.55], [1.07, 5.45, 4.76], [0.9, 3.99, 4.16], [2.27, 0.54, 6.89], [2.18, 7.81, 4.82], [2.65, 3.99, 2.31], [5.0, 1.32, 0.19], [8.25, 2.49, 1.64], [1.88, 9.24, 1.99], [1.91, 8.71, 7.23], [2.21, 6.36, 6.79], [2.78, 2.08, 5.21], [6.44, 3.33, 3.25], [2.45, 0.58, 5.36], [1.6, 2.96, 0.03], [3.23, 7.6, 0.78], [1.96, 6.46, 4.03], [5.66, 7.41, 7.75], [2.15, 7.91, 1.49], [5.52, 7.2, 3.07], [5.89, 2.23, 2.29], [3.92, 9.49, 5.02], [0.23, 1.23, 8.59], [6.46, 1.01, 0.32], [4.19, 9.02, 8.7], [1.44, 9.2, 4.58], [1.77, 5.33, 6.03], [5.91, 5.84, 2.52], [2.97, 3.45, 7.3], [2.15, 7.64, 6.33], [1.25, 4.17, 2.73], [2.94, 0.66, 1.57], [9.36, 9.38, 8.36], [1.84, 3.24, 5.15], [4.42, 5.0, 4.33], [3.45, 5.26, 2.19], [8.46, 4.75, 2.02], [7.06, 9.31, 9.49], [0.33, 4.72, 1.89], [0.27, 1.26, 2.9], [2.19, 4.04, 6.2], [0.82, 1.59, 0.41], [4.38, 0.35, 1.33], [4.38, 0.93, 3.93], [0.91, 8.42, 8.11], [3.25, 2.76, 2.94], [9.25, 1.82, 4.15], [2.96, 2.04, 1.86], [0.92, 9.46, 3.11], [1.75, 2.9, 8.04], [1.24, 1.59, 7.48], [8.25, 8.82, 9.11], [2.77, 3.11, 0.94], [4.63, 0.01, 6.45], [3.41, 5.98, 3.55], [5.17, 0.82, 2.66], [4.17, 7.26, 3.66], [8.0, 3.54, 2.81], [4.69, 8.5, 7.55]], "H": [[5.64, 0.38, 6.32], [1.9, 9.35, 9.41], [0.09, 5.87, 4.83], [3.95, 4.12, 4.74], [5.98, 0.12, 2.76], [4.64, 2.72, 6.15], [6.59, 7.86, 7.39], [6.24, 7.48, 3.83], [8.91, 9.43, 7.35], [5.61, 7.96, 2.3], [0.55, 9.17, 5.21], [4.77, 5.59, 5.17], [0.93, 3.54, 7.71], [8.4, 3.72, 4.84], [0.76, 7.4, 8.41], [0.6, 1.84, 6.63], [2.6, 6.18, 7.78], [1.46, 6.73, 3.11], [8.34, 7.74, 9.13], [1.29, 7.24, 1.48], [6.45, 2.94, 4.26], [8.93, 1.87, 8.42], [0.47, 1.72, 4.91], [3.11, 1.31, 9.06]], "O": [[8.92, 6.82, 6.74], [6.66, 6.41, 5.64], [7.63, 9.46, 3.45], [8.74, 4.07, 6.66], [7.33, 2.77, 8.27], [7.78, 9.01, 5.88], [0.05, 5.44, 8.78], [8.48, 7.45, 1.79], [6.14, 4.12, 6.24], [7.17, 5.44, 8.12], [7.21, 1.82, 5.88], [8.71, 7.31, 4.24]], "Si": [[7.32, 3.19, 6.73], [8.65, 5.44, 7.52], [7.9, 7.4, 5.62], [7.88, 0.75, 4.85], [4.23, 4.53, 8.33], [7.23, 3.52, 0.19], [4.87, 3.27, 0.76], [8.82, 8.39, 3.03], [1.09, 4.78, 0.27], [3.12, 5.82, 0.41], [6.04, 7.7, 0.03], [7.38, 6.18, 1.47], [5.86, 5.67, 7.04]]}}, "density": {"method": "It's an input.", "g_per_cm3": 2.71}, "pressure": {"method": "The static pressure at that density, in r²SCAN+rVV10 by our DFT code.", "known_error": "It was within 1.5 GPa of VASP's in 19 films. It depends on the quench, and isn't a prediction of a deposited film's stress.", "caution": "Some of these results are doubtful; see the notes after them.", "gpa": 10.6, "notes_on_the_results": {"caution": ["At this density the quenched network is strongly compressed, so the values below aren't those of a film that is free of stress."]}}, "thermal_conductivity": {"method": "Calculated by the harmonic theory of Allen and Feldman, in r²SCAN+rVV10 without spin, by our plane-wave PAW DFT code. That relaxed the cell's atoms again at its volume, to 0.003 eV/Å, and found its force constants by perturbation theory, at 500 eV and the k-point (¼, ¼, ¼). They were interpolated to 4×4×4 wavevectors. The long-ranged forces of the Born charges are left out in this cell, where the filled and empty levels at that k-point, which may be a defect's, lie within 0.5 eV, and the levels there are smeared by 0.05 eV. A mode's diffusivity sums its couplings to the others by the heat flux, and we gave that sum's delta function a Gaussian's standard deviation of 2.4 meV, which is four spacings of the lower half of the modes. The modes have Bose–Einstein statistics, and the structure is frozen at every temperature. Anharmonicity, the long free paths of sound waves, any electrons' heat and a film's interfaces are left out.", "known_error": "It failed its check, and can read far too low. For 17 films of silicon nitride, silicon and carbon at room temperature, it gave a median 0.7 of the measured value, and 0.4 to 1.0 for eight in ten. It told them apart no better than one constant does. Hydrogenated silicon came out at a third of the measured value, and a bulk diamond-like carbon at under a tenth. Three carbon films read 0.8 to 1.5 at room temperature, and 0.4 to 0.9 at 100 K.", "cautions": ["Some of these results are doubtful; see the notes after them."], "at_300_k_w_per_m_k": 1.21, "along_x_y_and_z_at_300_k_w_per_m_k": [1.04, 1.41, 1.2], "by_temperature_w_per_m_k": {"100 K": 0.398, "150 K": 0.66, "200 K": 0.884, "250 K": 1.07, "300 K": 1.21, "400 K": 1.43, "500 K": 1.56, "600 K": 1.65}, "notes_on_the_results": {"cautions": ["In this cell, halving or doubling the Gaussian changes the value at 100 K by 16%."]}}, "notes_on_the_results": {"remarks": ["1 of the 6 melts ended with crystallites or stacked layers, and is left out."]}, "run_times": ["r²SCAN+rVV10 relaxation, perturbation theory and Allen–Feldman sums in our DFT code (119 atoms): 593 s on 16 vCPUs (AMD EPYC)."]}